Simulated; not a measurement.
{"formula": "MgAuGa2", "space_group": "Cmcm", "property": "Bader charges", "method": {"name": "r²SCAN, with Bader's analysis of the density", "program": "our DFT code", "known_error": "In our tests on over 100 crystals, our DFT code's and VASP's mean charges of an element differed by 0.01 e in the median, and by about 0.3 e at most, in perchlorates, where our DFT code's match a calculation with all the electrons."}, "notes": ["A Bader charge is not an oxidation state: in a salt it's usually smaller, and in an alloy it also counts how the atoms share the space.", "Our own script averages the atoms' charges, and gives any maximum of the density on a bond between two like atoms of a non-metal or metalloid to those atoms.", "Electrons between the atoms, as in an electride, count as an atom's unless the density has a maximum there.", "The values leave out spin–orbit coupling."], "values": {"mean_charges_e": {"Mg": 1.6, "Au": -1.73, "Ga": 0.06}, "mean_basin_volumes_Å3": {"Mg": 6.7, "Au": 28.0, "Ga": 18.5}}, "structure": {"cell": {"a": 4.173, "b": 9.426, "c": 7.285}, "sites": [["Mg", "4c", 0, 0.0797, 0.25], ["Au", "4c", 0, 0.7911, 0.25], ["Ga", "8f", 0, 0.3693, 0.0489]], "relaxed_in": "r²SCAN", "starting_structure": "a calculated one from the Alexandria database"}, "ground_state": {"method": "r²SCAN", "program": "our DFT code", "energy_above_hull_meV_per_atom": 20, "magnetic_order": "none"}, "notes_on_the_results": {"notes": ["The remaining notes are on the crystal's structure and ground state.", "The crystal's relaxation began in space group P2_1/m with 8 atoms in the primitive cell, and ended within 0.03 Å of the higher symmetry of space group Cmcm."]}, "run_times": {"this_property": ["Our DFT code, r²SCAN single point with Bader charges (8 atoms, 640 k-points): 13 s on 16 vCPUs (AMD EPYC)."]}}